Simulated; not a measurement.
{"formula": "BaSrTi2O6", "space_group": "Fm-3m", "property": "an insulator's optical gap, which is its quasiparticle gap less the exciton's binding", "method": {"name": "G₀W₀ with the Bethe–Salpeter equation, starting from the crystal as relaxed in r²SCAN", "program": "dft", "as_run": ["Optical gap by G₀W₀ and the Bethe–Salpeter equation, in the DFT code, from r²SCAN's states on its structure from r²SCAN. Spin–orbit coupling, phonons and the ions' screening are left out."], "by_quantity": ["optical gap: G₀W₀ and the Bethe–Salpeter equation, for the lowest exciton, which may be dark or indirect"], "in_general": "The lowest singlet exciton's binding energy is taken off G₀W₀'s gap from r²SCAN. Spin–orbit coupling, phonons and the ions' screening are left out. The result missed 45 measured optical gaps above 3 eV by 0.4 eV on average, against HSE06's 0.8. It averaged 0.3 eV too low above 5 eV. Those tests extrapolated the basis, where this calculation takes the DFT code's correction for it, and their errors needn't hold where compact d or f levels form a band edge. The DFT code calculates the quasiparticle levels and solves the equation. Our own scripts extrapolate both in k-points, apply the DFT code's correction for the incomplete basis, subtract the binding from the gap, and use the Wannier–Mott formula for an exciton that is too wide.", "caveats": ["No parameter was fitted to measurement, but r²SCAN is G₀W₀'s usual start here because it came nearest to measured gaps in tests, which may have included this crystal.", "The real crystal has Ba and Sr at random. This is an ordered cubic model of it, in which they alternate."]}, "notes": ["Optical gap by G₀W₀ and the Bethe–Salpeter equation, in the DFT code, from r²SCAN's states on its structure from r²SCAN. Spin–orbit coupling, phonons and the ions' screening are left out."], "caution": "Some of these results are doubtful; see the notes after them.", "structure": {"cell": {"a": 7.905}, "sites": [["Ba", "4a", 0, 0, 0], ["Sr", "4b", 0.5, 0.5, 0.5], ["Ti", "8c", 0.25, 0.25, 0.25], ["O", "24d", 0, 0.25, 0.25]], "relaxed_in": "r²SCAN", "starting_structure": "a guess, made by putting Sr on some of the Ba sites of a supercell of BaTiO3"}, "values": {"optical_gap_by_G₀W₀_and_the_Bethe–Salpeter_equation_in_eV": 2.97, "energy_of_the_lowest_direct_exciton_by_G₀W₀_and_the_Bethe–Salpeter_equation_in_eV": 2.97, "excess_of_the_least_direct_gap_over_the_band_gap_by_G₀W₀_before_the_exciton_in_eV": 0, "binding_energy_of_the_exciton_that_the_optical_gap_counts_in_eV": 0.34, "band_gap_by_G₀W₀_before_the_exciton_in_eV": 3.31, "is_found_to_have_a_dark_or_weak_lowest_exciton_with_no_bright_line_within_0.4_eV_(counted_as_no_if_its_brightness_isn't_calculated)": false}, "notes_on_the_results": {"notes": ["Band gap by G₀W₀: 3.31 eV, direct, at Γ. Other k-points, in another valley or along a flat band, lie so near an edge in energy that whether the gap is direct is too close to tell. Taken at face value, the valence band is 0.02 eV lower at a point near k = (0.33, 0, 0) than at Γ. Here k is in the reciprocal axes of the conventional cell.", "On r²SCAN's bands, all moved by one shift, the equation binds the lowest singlet exciton by 0.36 eV below the least direct gap, with an electronic permittivity of 5.47 in the random-phase approximation, after numerical corrections to the 0.35 and 0.35 eV that meshes of 512 and 1000 k-points give. On G₀W₀'s own levels, by a run on a coarse mesh, that becomes 0.34 eV.", "The lowest singlet is dark, with an oscillator strength under 0.0001 per nm³. It sets the optical gap all the same, since it can still absorb a little, by itself or with a phonon. No bright line lies below the direct gap.", "Optical gap: 2.97 eV, with a numerical error of about 0.25 eV. That error's share from the basis isn't measured for this crystal, but is taken as 40% of G₀W₀'s correction for it, and at least 0.25 eV.", "The compact d levels of Ti converge very slowly with the basis in GW, so where they form a band edge, the gap rests on the DFT code's correction for that basis, and may be off by a few tenths of an eV. But its accuracy isn't established for Ti, where the error may be larger."], "on_the_method": {"caveats": ["The compact d levels of Ti converge very slowly with the basis in GW, so where they form a band edge, the gap rests on the DFT code's correction for that basis, and may be off by a few tenths of an eV. But its accuracy isn't established for Ti, where the error may be larger."], "uncertainty_of_the_calculation": {"optical gap": "0.25 eV"}}}, "run_times": {"this_calculation": ["G₀W₀@r²SCAN quasiparticle energies with their ground state, 2 runs (10 atoms, 320 bands, 100 eV screening cutoff): 16 s (16 k-points) and 37 s (4×4×4 k-mesh) on 4 vCPUs (Intel Xeon).", "G₀W₀@r²SCAN quasiparticle energies without the basis correction, with their ground state (10 atoms, 4×4×4 k-mesh, 320 bands, 100 eV screening cutoff): 82 s on 4 vCPUs (Intel Xeon).", "G₀W₀@r²SCAN quasiparticle energies with the basis correction, with their ground state (10 atoms, 4×4×4 k-mesh, 232 bands, 100 eV screening cutoff): 92 s on 4 vCPUs (Intel Xeon).", "r²SCAN single point with band energies, 3 runs (10 atoms): from 8 s (7×7×7 k-mesh, bands at 53 k-points) to 15 s (4×4×4 k-mesh, bands at 3 k-points) on 4 vCPUs, summing to 31 s.", "r²SCAN DFPT permittivity and Born charges with their ground state (10 atoms, 6×6×6 k-mesh, 6×6×6 k-mesh for the field's response in a reduced basis, 10×10×10 k-mesh for the sum of the electric susceptibility): 2.0 min on 16 vCPUs (AMD EPYC).", "BSE@r²SCAN singlet and triplet excitons with their ground state and RPA screening, 5 runs (10 atoms): from 5 s (4×4×4 k-mesh, 9 valence and 3 conduction bands, 99 empty bands in the screening, 50 eV screening cutoff) to 7.7 min (10×10×10 k-mesh, 9 valence and 3 conduction bands, 99 empty bands in the screening, 50 eV screening cutoff) on 16 vCPUs (AMD EPYC), summing to 10 min.", "BSE@G₀W₀@r²SCAN singlet exciton with its quasiparticle energies and ground state (10 atoms, 4×4×4 k-mesh, 9 valence and 3 conduction bands, 280 empty bands in the screening, 100 eV screening cutoff): 32 s on 16 vCPUs (AMD EPYC).", "Together these used 3.6 vCPU-hours."]}}